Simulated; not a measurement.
{"formula": "SrTiNbIr2", "space_group": "I-4m2", "property": "Mössbauer parameters", "of": {"nucleus": "193Ir"}, "method": {"name": "r²SCAN", "program": "dft", "known_error": "These runs use's own PAW data, which differ from the ground state's."}, "notes": ["Spin–orbit coupling is left out, which can move the gradients at and beside Ir. In our tests it moved some heavy elements' by next to nothing, and Bi's in Bi₂Se₃ by over half."], "values": {"sites": {"Ir": {"isomer_shift_mm_per_s": 2.87, "quadrupole_splitting_mm_per_s": -3.98, "Vzz_1e21_V_per_m2": -25.7, "asymmetry": 0.16, "Vzz_axis": "along c (towards a neighbouring Ir)"}}}, "structure": {"cell": {"a": 4.419, "c": 10.622}, "sites": [["Sr", "2a", 0, 0, 0], ["Ti", "2c", 0, 0.5, 0.25], ["Nb", "2d", 0, 0.5, 0.75], ["Ir", "4e", 0, 0, 0.3754]], "relaxed_in": "r²SCAN", "starting_structure": "a calculated one from the Alexandria database"}, "ground_state": {"method": "r²SCAN", "program": "dft", "energy_above_hull_meV_per_atom": 26, "magnetic_order": "none"}, "notes_on_the_results": {"notes": ["The parameters are for atoms at rest. Velocities are for the γ ray of 73 keV. The splitting has the sign of eQVzz, for the ground level's tabulated quadrupole moment Q of +751 mb (Stone, IAEA, INDC(NDS)-0833, 2021).", "By Löwdin's projections in the DFT code, Ir's d orbitals hold 7.96 electrons, and dxy + dx²−y² − (dxz + dyz)/2 − dz² is +0.01, with z along the axis of Vzz. These counts move charge from anions to cations, so they compare only between sites with like neighbours, and to about 0.03 electron. A positive imbalance makes Vzz more positive, but uneven p orbitals, which aren't counted, often outweigh it.", "The isomer shift is against Ir metal, from the density at the nucleus by a straight line that is fitted to the measured shifts of 7 sites. So few sites make the known error itself unsure, and five of them are complex ions, which we calculated in salts of our own choice."]}, "run_times": {"this_property": ["r²SCAN single point with electric field gradients (5 atoms, 4,000 k-points): 97 s on 4 vCPUs (Intel Xeon).", "r²SCAN single point with electric field gradients on a coarser k-mesh as a check (5 atoms, 1,944 k-points): 45 s on 4 vCPUs (Intel Xeon).", "r²SCAN single point (5 atoms, 864 k-points): 21 s on 4 vCPUs (AMD EPYC).", "Together these used 11 vCPU-minutes."]}}